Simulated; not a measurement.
{"formula": "BaCa2Si3O9", "space_group": "P-1", "property": "point defect", "of": {"defect": "Co on Ca's site", "site": ["Ca", "2i", 0.2749, 0.2208, 0.4891]}, "method": {"name": "r²SCAN supercell at one k-point, searched from several starting structures in PBEsol, relaxed in VASP, given its energies by single points in our DFT code, corrected for its size, and set against HSE06's band edges", "program": "VASP 6.6.1 for the supercells' structures, with our DFT code for their energies, our DFT code for the band edges and the permittivity, and pydefect 0.10.1 for the correction", "known_error": "Twenty-nine levels of Ti to Cu, nearly all in tetrahedral semiconductors, were 0.2 eV from measured ones on average, but both in gaps of over 3.5 eV were 0.8 too high; formation energies were 0.5 eV off for Schottky and Frenkel pairs, nearly all in halides, and a like calculation of neutral oxygen vacancies was 0.8 eV off. All those tests but the oxygen vacancies' had VASP's energies for the supercells, and not our DFT code's. The cells weren't relaxed again in our DFT code, which would usually change the energies only slightly. A capture's relaxation and emission peak are more sensitive to that."}, "notes": ["The remaining notes are on the crystal's structure and ground state.", "The gap in r²SCAN is typically 20 to 30% too narrow, by our tests."], "caution": "Some of these results are doubtful; see the notes after them.", "values": {"host_band_gap_eV": 6.51, "stable_charges": [2, 1, 0, -1], "transition_levels": [{"charges": "+2/+1", "above_valence_band_eV": 0.18, "below_conduction_band_eV": 6.33}, {"charges": "+1/0", "above_valence_band_eV": 1.78, "below_conduction_band_eV": 4.73}, {"charges": "0/-1", "above_valence_band_eV": 4.89, "below_conduction_band_eV": 1.62}], "formation_energy_with_fermi_level_at_valence_band_top_eV": {"+3": null, "+2": -1.09, "+1": -0.91, "0": 0.87, "-1": 5.76}, "formation_energy_with_fermi_level_in_mid_gap_eV": 0.87, "growth_for_these_energies": {"favours_the_defect": "most", "chemical_potentials_from_elements_at_0_K_eV": {"Co": 0.0, "Ca": -4.93}, "in_equilibrium_with": ["elemental Co", "solid CaSiO₃ from the Materials Project", "solid Co₃O₄ from the Materials Project", "solid BaSi₂O₅ from the Materials Project"]}, "unpaired_electrons": {"+2": 3, "+1": 4, "0": 3, "-1": 2}, "capture_of_a_carrier": {"charge_before": 1, "captures": "electron", "zero_phonon_line_eV": 4.73, "relaxation_energy_eV": 1.17, "mean_phonon_energy_meV": 77, "huang_rhys_factor": 15.3, "classical_barrier_to_nonradiative_capture_eV": 2.7, "emission_peak_if_radiative_eV": 3.55, "emission_width_at_300_K_eV": 0.74}}, "structure": {"cell": {"a": 6.693, "b": 6.759, "c": 9.622, "alpha": 88.28, "beta": 69.79, "gamma": 77.73}, "sites": [["Ba", "2i", 0.1691, 0.4515, 0.1514], ["Ca", "2i", 0.2261, 0.9379, 0.8277], ["Ca", "2i", 0.2749, 0.2208, 0.4891], ["Si", "2i", 0.2306, 0.7351, 0.4809], ["Si", "2i", 0.2917, 0.9413, 0.1951], ["Si", "2i", 0.3766, 0.4036, 0.7764], ["O", "2i", 0.0385, 0.6407, 0.5866], ["O", "2i", 0.138, 0.8618, 0.3548], ["O", "2i", 0.1534, 0.0087, 0.0892], ["O", "2i", 0.2275, 0.601, 0.8755], ["O", "2i", 0.2337, 0.2669, 0.7366], ["O", "2i", 0.337, 0.8729, 0.5557], ["O", "2i", 0.4001, 0.1134, 0.2328], ["O", "2i", 0.4252, 0.5454, 0.3722], ["O", "2i", 0.4826, 0.7298, 0.1242]], "relaxed_in": "r²SCAN", "starting_structure": "a measured one from the Crystallography Open Database"}, "ground_state": {"method": "r²SCAN", "program": "our DFT code", "energy_above_hull_meV_per_atom": 0, "magnetic_order": "none"}, "notes_on_the_results": {"notes": ["Charges from +3 to −1 were calculated, in a supercell of 90 atoms whose images lie 10.5 Å apart. There, at one mean-value k-point, away from Γ, VASP relaxed 29 defect structures with PBEsol, and then, with r²SCAN, the best at each charge that the defect held. A relaxation stops, often at its first step in the second functional, once it is predicted to gain under 4 meV more in the first or 8 meV in the second, and that gain is counted. One that runs out of steps may have up to 50 meV left. The size correction (after Kumagai and Oba) uses a static permittivity of 8.8 to 12.1 by axis. Of two sites it is on the one that is lowest at a charge of +1, by 0.07 eV in PBEsol. Its other charges were started only there, and on another site its levels may differ.", "Aligned by the mean electrostatic potential, HSE06's valence-band top lies 0.81 eV below r²SCAN's, and its conduction-band bottom 0.24 eV above r²SCAN's, whose gap is 5.47 eV with the supercell's settings. Unless it is said below, a deep level stays put while those edges move, so its depth changes by that edge's shift.", "The formation energies and levels are from single points in our DFT code with r²SCAN, at the same k-point, on the structures that VASP relaxed: the perfect cell's and the defect's at charges of +3, +2, +1, 0 and −1. The elements' energies are our DFT code's too, as the chemical potentials are. The structures, the spins, the orbitals that decide which states count and the relaxation that follows a capture are VASP's. So are r²SCAN's own gap and band edges above, and the energy by which the perfect crystal traps a carrier, which therefore compares only roughly with the energies here.", "At a charge of +1, with four unpaired electrons and 80% of the atoms' spin on one Co, it has 5 O at 1.92 to 2.11 Å, where Ca had 7 O at 2.32 to 2.82 Å (of which 2 O are now 2.95 to 3.09 Å away), and lies 0.4 Å off the site, and one O atom has moved 0.8 Å towards the defect's site. At a charge of 0, with three unpaired electrons and 93% of the atoms' spin on one Co, it has 5 O at 2.09 to 2.20 Å, where Ca had 7 O at 2.32 to 2.82 Å (of which 2 O are now 2.90 to 3.05 Å away), and lies 0.3 Å off the site. At a charge of +2, with three unpaired electrons and 79% of the atoms' spin on one Co, it has 5 O at 1.86 to 1.99 Å, where Ca had 7 O at 2.32 to 2.82 Å (of which 2 O are now 2.91 to 3.15 Å away), and lies 0.4 Å off the site, and one O atom has moved 0.9 Å towards the defect's site. At a charge of −1, with two unpaired electrons and 97% of the atoms' spin on one Co, it has 4 O at 2.14 to 2.20 Å, where Ca had 7 O at 2.32 to 2.82 Å (of which 3 O are now 2.94 to 3.30 Å away), and lies 0.5 Å off the site.", "At a charge of +1 the defect can capture an electron from the conduction-band bottom, which frees 4.73 eV. The atoms then move, by 2.5 amu^½ Å in mass-weighted distance, and give 1.17 eV to phonons, so the emission peaks at 3.55 eV. Of that relaxation, 0.45 eV is the correction for the cell's size, mostly for the ions' polarisation beyond it. The motion and its forces are only those within the cell. By the forces that set off that motion, the phonons' mean energy is 77 meV, and so the Huang–Rhys factor is 15. That makes the band 0.71 eV wide at half its height in the cold, and 0.74 eV at 300 K. The two states' parabolas cross 2.7 eV up, which is the classical barrier to capture without light. Any error in HSE06's gap passes into these energies. Stiff modes rule the phonons' mean energy, so the Huang–Rhys factor is a lower bound. This isn't the light of a transition within Co's own d or f shells, which wasn't calculated. In our tests in GaN, this method's emission peaks were 0.15 to 0.9 eV too low.", "Where Co has a partly filled d or f shell, its levels are less sure, since r²SCAN misplaces such a shell. That near the valence-band top, and at so high a charge, (+2/+1) may not lie in the gap at all, given the error of the correction for the cell's size.", "Where this defect's charge is +3, an atom has left its site, or a carrier lies some way off, so the defect has no clear centre. The size correction's point charge is then put at whichever of several places, among the defect's parts, makes the correction largest. One point charge describes so extended a defect only roughly, so that energy and its levels are less sure.", "O₂ is taken as no richer than at 1000 K and 1 bar, and all else is at 0 K. With the Fermi level near enough to the valence-band top, or less than 0.75 eV below the conduction-band bottom, its energy may be below zero, and if so it would form until it had pushed the Fermi level back.", "At a charge of +3, where it isn't stable, the last carriers may be the band's own, which only so small a cell holds near the defect. The level (+2/+1) lies inside r²SCAN's own valence band, and would leave the gap if it moved with that edge to HSE06's. By this method, the last hole at a charge of +2 is bound hardly more deeply, if at all, than one that traps itself in the perfect crystal, which gains 1.13 eV with its self-interaction avoided. So it may belong or pass to the host, and that charge may not be stable. Only the nearest neighbours are listed, so longer bonds may be left out. HSE06 often makes so wide a gap too narrow, by a few tenths of an eV or, in the widest, by over 2 eV, so levels may lie further from one edge or both than is given, and one just inside the true gap may be missed. The edges' error also passes into the formation energies of charged states, and of those with a shallow or localised carrier.", "At one or more charges, the potentials at the distant atoms, on which the correction for the supercell's size is aligned, disagree among themselves. So that correction is unusually uncertain there, and the values that it's likeliest to spoil aren't given."]}, "run_times": {"this_property": ["Our DFT code, r²SCAN single point (30 atoms, 24 k-points): 13 s on 4 vCPUs (AMD EPYC).", "Our DFT code, HSE06 single point with band energies (30 atoms, 18 k-points, bands at 3 k-points): 3.0 min on 16 vCPUs (AMD EPYC).", "Our DFT code, r²SCAN single point with band energies (30 atoms, 60 k-points, bands at 4 k-points): 13 s on 16 vCPUs (AMD EPYC).", "Our DFT code, r²SCAN DFPT Γ-point phonons, permittivity and Born charges with their ground state (30 atoms, 24 k-points, further k-points of its own for the field's response): 80 s on 16 vCPUs (AMD EPYC).", "pydefect, finite-size charge corrections, 31 runs: 2 to 3 s each on 4 vCPUs, summing to 72 s.", "Our DFT code, r²SCAN single point, 6 runs (90 atoms, 1 k-point): from 29 s to 2.4 min (spin-polarised) on 4 vCPUs (Intel Xeon), summing to 11 min.", "Its runs, timed or not, include those on the perfect crystal, and any on an element, but not those behind its hull of competing phases."]}}